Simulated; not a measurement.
{"formula": "Cs2CuFeBr6", "space_group": "I4/mmm", "property": "refractive index and optical absorption", "method": {"name": "r²SCAN+U+rVV10 by independent particles, moved to HSE06's gap, without excitons, local fields, phonons or spin–orbit coupling", "program": "dft", "known_error": "We have no test on magnets, and in our tests on 54 other crystals with direct gaps over 1.2 eV, it missed the refractive index measured below the gap by 3% on average."}, "notes": ["HSE06 can hold up moments and open a false gap in a compound that is really a metal, as many with one d electron or a mixed valence are.", "The onsets share the error of HSE06's gap. In our tests on 44 magnetic insulators of 3d metals, HSE06 missed the measured gap, mostly an edge of absorption, by 0.7 eV on average, and was usually too wide.", "The remaining notes are on the crystal's structure and ground state.", "r²SCAN binds monovalent Cu in halides too weakly against divalent Cu and the metal, by 0.3 to 0.5 eV for each Cu atom in our tests against measurement. So it makes the real CuCl, CuBr and CuI unstable, and halides with less Cu too stable.", "In our tests on five chlorides and bromides, the gap in r²SCAN with a U was up to 1.5 eV too narrow.", "r²SCAN+U+rVV10 can choose the wrong magnetic order, or give one to a crystal that really has none."], "caution": "Some of these results are doubtful; see the notes after them.", "values": {"refractive_index_at_long_wavelengths": 2.62, "electronic_permittivity": 6.95, "refractive_index_at_589_nm": 1.79, "refractive_index_at_589_nm_by_polarisation": {"across c": 2.21, "along c": 0.95}, "birefringence_at_long_wavelengths": 0.58, "birefringence_at_589_nm": 1.256, "abbe_number": null, "onset_of_direct_absorption_at_1_per_μm_eV": 1.62, "onset_above_band_gap_eV": 0.3, "onset_of_direct_absorption_at_10_per_μm_eV": 1.65, "direct_absorption_at_589_nm_per_μm": 42, "efficiency_of_an_ideal_solar_cell_0.5_μm_thick_by_direct_absorption_percent": 23.7}, "structure": {"cell": {"a": 7.496, "c": 10.295}, "sites": [["Cs", "4d", 0, 0.5, 0.25], ["Cu", "2a", 0, 0, 0], ["Fe", "2b", 0, 0, 0.5], ["Br", "4e", 0, 0, 0.2413], ["Br", "8h", 0.2578, 0.2578, 0]], "relaxed_in": "r²SCAN+U+rVV10 (U = 2.5 eV on Fe)", "starting_structure": "a calculated one from the Alexandria database"}, "ground_state": {"method": "r²SCAN+U+rVV10", "program": "dft", "energy_above_hull_meV_per_atom": 48, "magnetic_order": "antiferromagnetic"}, "notes_on_the_results": {"notes": ["Every transition is moved up by 1.07 eV, which makes the least direct gap 1.42 eV, as in HSE06. The band gap in HSE06 is 1.32 eV, and without phonons nothing is absorbed between the two.", "The transition across r²SCAN+U+rVV10's least direct gap is forbidden or nearly so: its Kane energy 2|p|²/m is under 0.01 eV. The first transition at that point whose mean Kane energy is 1 eV or more lies 0.49 eV higher.", "Some polarisation reaches 1 per μm at 1.60 eV, and at 1.77 eV all of them do, a spread of 0.17 eV. By axis, it is first reached at 1.77 eV across c and 1.60 eV along c.", "Up to 8 eV, the mean ε₂, smoothed by 0.1 eV, has peaks of 14 at 1.8 eV, 2.3 at 4.4 eV, 1.7 at 5.6 eV and 1.5 at 6.6 eV.", "Light of 589 nm lies above the direct gap, so the index there is the real part of a complex one, which we haven't tested and which can change fast with the wavelength. The mean index doesn't rise from 656 nm to 486, where it is 3.44 and 1.22, so it has no Abbe number.", "The mean indices, the absorption, its onsets and the efficiency are from n and k averaged over the three principal polarisations, whose permittivities are the eigenvalues of the complex tensor. The electronic permittivity is the mean of those eigenvalues in the static limit, and so needn't be the mean index squared. At 589 nm the three polarisations have indices of 0.95, 2.21 and 2.21, and coefficients 4πk/λ of 67, 29 and 29 per μm. Where the polarisations differ much, a real film or powder can be far from their mean, depending on its grains' size and orientation. For the first polarisation, ε₁ is negative, and a flat face would reflect 72% of the light, so the coefficient says how fast light dies away inside the crystal, and not how much of a beam is absorbed. Strong transitions at lower photon energies push at least one polarisation's ε₁ near or below zero there. Local fields and those transitions' lifetimes would move and weaken that resonance, so the values at this wavelength are only rough.", "Sunlight (AM1.5G) offers 35.5 mA/cm² above the band gap of 1.32 eV, of which a film 500 nm thick on a mirror, with no reflection at its front, absorbs 25.4 by direct transitions. With only the radiative loss of a perfect absorber with that gap, a film's efficiency would be 23.7%. That is as uncertain as the absorption near the edge.", "The shift exceeds the gap that it corrects, so the strength of the absorption near the edge is uncertain. Where that absorption is strong, the index is uncertain too, even at long wavelengths. In a magnet one shift for all transitions is crude, and those within an ion's own shell, which colour many such crystals, are missing."]}, "run_times": {"this_property": ["HSE06 single point with band energies (20 atoms, 18 k-points, bands at 5 k-points, spin-polarised): 51 s on 16 vCPUs (Intel Xeon).", "r²SCAN+U+rVV10 single point with independent-particle optics (20 atoms, 64 k-points, 207 bands, k·p interpolation between the k-points, spin-polarised): 2.4 min on 16 vCPUs (Intel Xeon).", "r²SCAN+U+rVV10 single point with independent-particle optics (20 atoms, 64 k-points, 1 k-point for the optics, 36 empty bands, spin-polarised): 19 s on 16 vCPUs (AMD EPYC).", "Together these used 57 vCPU-minutes."]}}